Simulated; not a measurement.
{"formula": "Fe2O(PO4)", "space_group": "C2/c", "property": "phonon spectrum", "method": {"name": "harmonic phonons by finite displacements in r²SCAN+U", "program": "The DFT code for the forces and phonopy 4.13 for the interpolation, with our own scripts for the force constants and sums", "known_error": "In our tests of r²SCAN on magnetic insulators, mostly with a U, the highest optical frequency at Γ, without any longitudinal shift, was typically 1% from the measured one and at worst 35% (17 crystals), and the entropy, which lacks the spins' part, up to 22% too low (4)."}, "notes": ["The force constants are from frozen waves at 6 distinct wavevectors, on a superlattice that is at least 10 Å across.", "The LO–TO splitting is from Born charges and ε∞ found by perturbation theory with PBEsol+U, on the crystal as relaxed in PBEsol+U, with a U of 3.5 eV on Fe, so the longitudinal modes and the highest frequency are less sure than the rest.", "The optical frequencies at Γ are without the shift of the longitudinal modes.", "The sums over the modes are given whether or not the crystal survives to each temperature, and leave out anharmonicity, thermal expansion and the spins' part.", "An instability between the calculated wavevectors could be missed, as could a weak one to a uniform strain.", "The Debye temperature is that of a Debye spectrum with the same mean frequency, and can lie far from the usual one, which rests on the sound waves.", "The dispersion's lines are in the reciprocal axes of the conventional cell, and run from Γ up to the wave that doubles the primitive cell. A point with * is interpolated, which is least sure for the lowest branches, and can make a real mode imaginary. At ζ = 0 the longitudinal modes have their shift for that direction.", "Wavevectors q are in the reciprocal axes of the conventional cell.", "The remaining notes are on the crystal's structure and ground state.", "In our tests on oxides, the gap in r²SCAN with a U missed measured ones by 0.5 eV on average, and was about as often too wide as too narrow.", "r²SCAN+U can choose the wrong magnetic order, or give one to a crystal that really has none."], "structure": {"cell": {"a": 7.598, "b": 7.594, "c": 7.279, "beta": 121.05}, "sites": [["Fe", "4a", 0, 0, 0], ["Fe", "4c", 0.25, 0.25, 0], ["P", "4e", 0, 0.3753, 0.25], ["O", "4e", 0, 0.8872, 0.25], ["O", "8f", 0.0379, 0.2571, 0.1031], ["O", "8f", 0.1878, 0.4951, 0.3738]], "relaxed_in": "r²SCAN+U (U = 2.5 eV on Fe)", "starting_structure": "a measured one from the Crystallography Open Database"}, "values": {"has_imaginary_modes": false, "highest_frequency_cm-1": 1149, "optical_frequencies_at_gamma_cm-1": [100, 102, 107, 112, 114, 158, 158, 169, 190, 192, 225, 225, 237, 242, 253, 267, 269, 296, 325, 326, 326, 330, 344, 358, 366, 367, 387, 471, 514, 531, 546, 552, 567, 598, 599, 606, 606, 1021, 1024, 1026, 1032, 1033, 1047, 1047, 1081], "highest_longitudinal_frequency_at_gamma_cm-1": 1096, "frequencies_at_zone_boundary_cm-1": {"q = (1/2, 1/2, 0)": [72, 82, 89, 109, 122, 143, 145, 155, 168, 170, 173, 202, 207, 213, 234, 236, 253, 276, 286, 295, 308, 310, 319, 319, 320, 331, 349, 361, 393, 415, 496, 501, 526, 533, 554, 564, 587, 610, 610, 617, 1010, 1013, 1016, 1030, 1037, 1041, 1055, 1148], "q = (0, 0, 1/2)": [73, 73, 105, 105, 121, 121, 152, 152, 160, 160, 174, 174, 180, 180, 216, 216, 279, 279, 285, 285, 298, 298, 313, 313, 345, 345, 361, 361, 372, 372, 497, 497, 546, 546, 588, 588, 596, 596, 615, 615, 1024, 1024, 1032, 1032, 1048, 1048, 1094, 1094], "q = (1/2, 1/2, 1/2)": [76, 78, 92, 119, 127, 132, 138, 153, 168, 174, 190, 205, 205, 222, 231, 237, 254, 270, 276, 286, 307, 314, 318, 322, 327, 354, 355, 364, 380, 396, 497, 499, 527, 537, 550, 564, 587, 611, 613, 616, 1010, 1013, 1017, 1029, 1036, 1042, 1056, 1149], "q = (1, 0, 0)": [109, 120, 129, 139, 143, 153, 169, 184, 188, 189, 190, 190, 212, 213, 227, 235, 240, 280, 285, 293, 305, 306, 322, 334, 337, 340, 369, 369, 381, 382, 506, 508, 514, 527, 535, 544, 606, 609, 610, 613, 1006, 1008, 1012, 1016, 1052, 1055, 1056, 1060], "q = (1, 0, 1/2)": [117, 117, 133, 133, 147, 147, 181, 181, 188, 188, 195, 195, 217, 217, 229, 229, 255, 255, 288, 288, 306, 306, 320, 320, 342, 342, 372, 372, 382, 382, 505, 505, 522, 522, 539, 539, 606, 606, 613, 613, 1006, 1006, 1014, 1014, 1054, 1054, 1058, 1058]}, "dispersion_cm-1": {"(ζ, 0, 0)": {"ζ = 0": [0, 0, 0, 102, 106, 107, 112, 138, 158, 160, 170, 190, 192, 225, 225, 237, 253, 266, 267, 269, 296, 326, 326, 330, 342, 354, 358, 367, 387, 415, 471, 514, 533, 546, 563, 567, 598, 599, 606, 612, 1021, 1026, 1027, 1032, 1033, 1047, 1081, 1088], "ζ = 1/2*": [80, 96, 110, 116, 125, 141, 144, 161, 170, 174, 179, 180, 196, 212, 219, 232, 236, 274, 287, 292, 305, 310, 323, 324, 327, 335, 362, 368, 393, 394, 492, 506, 525, 542, 547, 554, 597, 598, 611, 615, 1008, 1013, 1024, 1027, 1036, 1041, 1087, 1090], "ζ = 1": [109, 120, 129, 139, 143, 153, 169, 184, 188, 189, 190, 190, 212, 213, 227, 235, 240, 280, 285, 293, 305, 306, 322, 334, 337, 340, 369, 369, 381, 382, 506, 508, 514, 527, 535, 544, 606, 609, 610, 613, 1006, 1008, 1012, 1016, 1052, 1055, 1056, 1060]}, "(0, ζ, 0)": {"ζ = 0": [0, 0, 0, 100, 102, 107, 112, 114, 158, 158, 169, 190, 193, 225, 225, 242, 253, 258, 267, 269, 296, 325, 326, 330, 344, 346, 358, 366, 382, 440, 471, 514, 531, 546, 552, 567, 598, 599, 605, 612, 1021, 1023, 1026, 1032, 1033, 1047, 1081, 1091], "ζ = 1/2*": [79, 90, 102, 118, 133, 146, 150, 154, 164, 171, 180, 192, 203, 214, 217, 226, 236, 287, 288, 291, 295, 316, 325, 332, 332, 349, 351, 366, 381, 418, 490, 508, 522, 533, 536, 559, 600, 613, 615, 617, 1004, 1012, 1021, 1022, 1044, 1048, 1090, 1097], "ζ = 1": [109, 120, 129, 139, 143, 153, 169, 184, 188, 189, 190, 190, 212, 213, 227, 235, 240, 280, 285, 293, 305, 306, 322, 334, 337, 340, 369, 369, 381, 382, 506, 508, 514, 527, 535, 544, 606, 609, 610, 613, 1006, 1008, 1012, 1016, 1052, 1055, 1056, 1060]}, "(0, 0, ζ)": {"ζ = 0": [0, 0, 0, 101, 102, 107, 112, 116, 158, 161, 170, 190, 192, 225, 225, 237, 253, 267, 269, 296, 299, 325, 326, 326, 330, 344, 358, 366, 367, 387, 471, 514, 533, 546, 567, 598, 599, 605, 606, 631, 1021, 1026, 1032, 1033, 1046, 1047, 1081, 1095], "ζ = 1/4*": [55, 55, 90, 103, 106, 107, 114, 139, 157, 167, 172, 183, 188, 202, 202, 246, 266, 276, 276, 283, 295, 316, 318, 331, 339, 340, 359, 365, 367, 381, 479, 510, 537, 555, 568, 591, 592, 611, 612, 622, 1022, 1026, 1032, 1032, 1047, 1048, 1086, 1095], "ζ = 1/2": [73, 73, 105, 105, 121, 121, 152, 152, 160, 160, 174, 174, 180, 180, 216, 216, 279, 279, 285, 285, 298, 298, 313, 313, 345, 345, 361, 361, 372, 372, 497, 497, 546, 546, 588, 588, 596, 596, 615, 615, 1024, 1024, 1032, 1032, 1048, 1048, 1094, 1094]}}, "density_of_states": {"bin_width_cm-1": 100, "percent_of_modes": [4, 22, 16, 19, 3, 12, 7, 0, 0, 0, 15, 1]}, "mean_frequency_cm-1": 438, "mean_frequency_by_element_cm-1": {"Fe": 213, "P": 651, "O": 486}, "debye_temperature_of_the_mean_frequency_K": 840, "widest_gap_cm-1": 372, "branch_groups": [{"branches": 30, "range_cm-1": [0, 440], "kinetic_energy_percent": {"O": 55, "Fe": 39}}, {"branches": 10, "range_cm-1": [471, 631], "kinetic_energy_percent": {"O": 78, "P": 19}}, {"branches": 8, "range_cm-1": [1003, 1149], "kinetic_energy_percent": {"O": 71, "P": 29}}], "zero_point_energy_meV_per_atom": 81.5, "vibrational_free_energy_meV_per_atom": {"50 K": 81, "100 K": 80, "200 K": 72, "298 K": 58, "600 K": -21, "1000 K": -177}, "vibrational_entropy_J_per_K_mol_atoms": {"50 K": 0.8, "100 K": 3.9, "200 K": 11.2, "298 K": 17.5, "600 K": 31.5, "1000 K": 43.2}, "isochoric_heat_capacity_J_per_K_mol_atoms": {"50 K": 2.3, "100 K": 7.2, "200 K": 13.8, "298 K": 17.5, "600 K": 22.1, "1000 K": 23.8}, "isochoric_specific_heat_at_298_K_J_per_g_K": 0.627, "mean_on_site_force_constant_N_per_m": {"Fe": 183, "P": 997, "O": 309}, "rms_displacement_along_one_axis_at_298_K_Å": {"Fe": 0.074, "P": 0.063, "O": 0.091}, "rms_displacement_along_one_axis_at_0_K_Å": {"Fe": 0.042, "P": 0.038, "O": 0.058}, "rms_displacement_by_axis_at_298_K_Å": {"Fe": {"a": 0.072, "b": 0.072, "c": 0.074}, "P": {"a": 0.06, "b": 0.061, "c": 0.065}, "O": {"a": 0.085, "b": 0.085, "c": 0.096}}}, "ground_state": {"method": "r²SCAN+U", "program": "dft", "energy_above_hull_meV_per_atom": 2, "magnetic_order": "antiferromagnetic"}, "notes_on_the_results": {"notes": ["The zone's boundary is listed only where a wave doubles the cell. The softest mode there has 65% of its kinetic energy on Fe and 25% on O. Fe moves furthest.", "The forces are those of its calculated antiferromagnetic order at 0 K."]}, "run_times": {"this_property": ["r²SCAN+U single point, 124 runs (spin-polarised): from 41 s (16 atoms, 288 k-points) to 4.4 min (32 atoms, 144 k-points) on 16 vCPUs, summing to 4.0 h.", "PBEsol+U single point, 3 runs (16 atoms, spin-polarised): from 10 s (32 k-points, light settings) to 13 s (60 k-points) on 4 vCPUs (AMD EPYC), summing to 35 s.", "PBEsol+U single point (16 atoms, 256 k-points, spin-polarised): 25 s on 16 vCPUs (AMD EPYC).", "PBEsol+U relaxation, 2 runs (16 atoms, spin-polarised): 20 s (200 k-points, 2 steps) and 23 s (128 k-points, 8 steps) on 16 vCPUs (AMD EPYC).", "PBEsol+U search for the lowest filling of the orbitals (16 atoms, 18 k-points, spin-polarised, light settings): 12 s on 4 vCPUs (AMD EPYC).", "PBEsol+U single point with band energies, 4 runs (16 atoms, 200 k-points, spin-polarised): from 14 s (bands at 15 k-points) to 61 s (bands at 307 k-points) on 16 vCPUs (AMD EPYC), summing to 1.9 min.", "PBEsol+U DFPT permittivity and Born charges with their ground state (16 atoms, 200 k-points, 1,120-point k-mesh for the field's response in a reduced basis, spin-polarised): 6.8 min on 32 vCPUs (Intel Xeon).", "phonopy, phonon spectrum and thermal properties from given force constants (16 atoms): 5 s on 4 vCPUs (AMD EPYC).", "phonopy, phonon density of states from given force constants (16 atoms): 3 s on 4 vCPUs (AMD EPYC).", "phonopy, phonon dispersion from given force constants (16 atoms): 2 s on 4 vCPUs (AMD EPYC).", "Together these used 69 vCPU-hours."]}}